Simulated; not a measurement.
{"formula": "PdSe", "space_group": "R3m", "property": "relaxed structure and formation energy", "method": {"name": "r²SCAN", "program": "dft", "known_error": "On compounds other than oxides and halides in our tests, it missed measured formation enthalpies by 0.06 eV per atom and volumes by 1.6% on average. Its competing phases and elements may have used any of our builds. Put on one zero, their energies agreed within 0.13 meV per atom in nine of ten, but about one magnetic run in fifty ended in another state."}, "notes": ["A learned potential took the relaxation's first steps, and DFT finished it. No distortion of lower symmetry was looked for, except any that an order of spins or orbitals brings, so the crystal may be unstable against one.", "The hull is built from a list of measured and predicted phases of these elements, in the same method. Most of those were relaxed by a learned potential and then loosely by DFT, which in a few left the potential's cell as it was.", "In our tests the cohesive energies of 22 transition metals missed by 0.4 eV per atom on average, and a compound carries its elements' errors in proportion.", "The states at the Fermi level are averaged over about 0.1 eV.", "The formation energy is relative to fcc Pd (ferromagnetic in r²SCAN, unlike the real metal; the moments lower that metal by about 10 meV per Pd atom) and trigonal Se."], "values": {"formation_energy_eV_per_atom": -0.329, "energy_above_hull_meV_per_atom": 60, "cohesive_energy_eV_per_atom": 3.64, "band_gap_eV": 0.0, "states_at_fermi_level_per_eV_per_atom": 0.43, "unenhanced_sommerfeld_coefficient_mJ_per_K2_per_mol_of_atoms": 1.02, "density_g_per_cm3": 8.01, "volume_Å3_per_atom": 19.22, "magnetic_order": "none", "dimensions_of_bonding": 3, "is_polar": true, "nearest_neighbours_Å": {"Pd–Se": 2.54}, "neighbours": {"Pd": "5 Se (3 at 2.54 and 2 at 2.61 Å) and 2 Pd at 2.78 Å", "Se": "5 Pd (3 at 2.54 and 2 at 2.61 Å)"}, "lowest_mixture_of_other_formulas": [{"formula": "Pd17Se15", "space_group": "Pm-3m", "share_of_atoms": 0.842, "formation_energy_eV_per_atom": -0.375, "structure_is_from": "the Materials Project"}, {"formula": "PdSe2", "space_group": "Pbca", "share_of_atoms": 0.158, "formation_energy_eV_per_atom": -0.325, "structure_is_from": "the Materials Project"}], "energy_above_that_mixture_meV_per_atom": 38}, "measured": ["Measured on PdSe (P42/m): band gap 0.2 eV (thermal gap).", "Measured on PdSe (B34, P42/m): band gap 0.2 eV (polycrystal, thermal gap, n-type).", "Measured on PdSe (P42/m): density 7.8 g/cm³.", "Measured on PdSe (P42/mbc): volume 19.50 Å³/atom (153 K, diffraction)."], "structure": {"cell": {"a": 10.725, "c": 3.472}, "sites": [["Pd", "9b", 0.0864, 0.9136, 0], ["Se", "9b", 0.2203, 0.7797, 0.1522]], "relaxed_in": "r²SCAN", "before_relaxation": {"source": "a calculated one from the Open Quantum Materials Database", "space_group": "R3m", "cell": {"a": 10.725, "c": 3.484}, "sites": [["Pd", "9b", 0.0873, 0.9127, 0], ["Se", "9b", 0.2201, 0.7799, 0.153]]}}, "notes_on_the_results": {"notes": ["Through its 5 Se, Pd shares edges with 4 Pd, and corners with 12 Pd (Pd–Se–Pd 111 to 129°).", "The crystal lies 60 meV per atom above another structure of this formula, a measured one (COD 8101145) in space group P4_2/mbc. That structure has a formation energy of −0.389 eV per atom and 20.1 Å³ per atom, and is listed with 48 atoms in its primitive cell. On its own mesh of k-points, that structure's gap is 0.4 eV in r²SCAN (a full calculation, which looks between those k-points, may find it up to 1 eV narrower, or closed).", "The relaxed crystal is itself among the listed phases, one built by analogy with a form of NiSe.", "No lower state came from starting with parallel spins."]}, "run_times": {"relaxation_and_ground_state": ["The learned potential PET-MAD, first guess at the structure, which DFT may not use (6 atoms): 12 s on 4 vCPUs (AMD EPYC).", "r²SCAN single point, 5 runs (6 atoms): from 9 s (112 k-points, spin-polarised) to 21 s (896 k-points) on 4 vCPUs (AMD EPYC), summing to 74 s.", "r²SCAN relaxation (6 atoms, 432 k-points, 5 steps): 31 s on 4 vCPUs (AMD EPYC).", "r²SCAN single point with band energies (6 atoms, 432 k-points, bands at 226 k-points): 33 s on 4 vCPUs (AMD EPYC).", "Together these used 10 vCPU-minutes."]}}